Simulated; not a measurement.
{"formula": "LiPO2F2", "space_group": "C2/c", "property": "orbital make-up of the electronic states", "method": {"name": "r²SCAN, with Löwdin's projections of the states", "program": "our DFT code", "known_error": "In our tests on 61 crystals, our DFT code and VASP agreed within 0.05 eV on a centre and 1 point on a share nine times in ten, but another choice of orbitals often changes a share by 10 to 60% of itself, and typically moves a centre by 0.1 eV, or by 0.3 for an early metal's d and 0.7 for a metal's p."}, "notes": ["Our DFT code projects the states on free atoms' orbitals, made orthogonal by Löwdin's method, and our own script averages over energy, so counts and shares are approximate.", "A shell's centre is the mean energy of the middle 80% of its filled states, over all its element's atoms, and its marks are the means around their 10% and 90% points. Its count includes its share of the bonds, so a formally empty shell has one too.", "What a shell has below the lowest energy that is counted, as in the 2s bands of N, O and F, is left out, so its count can be short.", "Energies are from the valence-band top, and states are counted down to −12 eV. A shell may have gaps between its marks, so its centre is a mean and needn't be a level. Weight in a distant band can pull a mark far out, and the centre too.", "The shares of the highest filled and the lowest empty state are means over any states that are degenerate with them. Those within 0.3 eV can differ, since a flatter band nearby can outweigh that state.", "The remaining notes are on the crystal's structure and ground state.", "The gap in r²SCAN is typically 20 to 30% too narrow, by our tests."], "caution": "Some of these results are doubtful; see the notes after them.", "structure": {"cell": {"a": 9.255, "b": 19.455, "c": 8.141, "beta": 106.77}, "sites": [["Li", "8f", 0.068, 0.0625, 0.02], ["Li", "8f", 0.1849, 0.1876, -0.0111], ["P", "4e", 0, 0.1878, 0.25], ["P", "4e", 0, 0.6889, 0.25], ["P", "8f", 0.2431, 0.0632, 0.7524], ["O", "8f", 0.0609, 0.1499, 0.1264], ["O", "8f", 0.1272, 0.0265, 0.6161], ["O", "8f", 0.1229, 0.2733, 0.8747], ["O", "8f", 0.1956, 0.0999, 0.888], ["F", "8f", 0.0716, 0.3625, 0.6513], ["F", "8f", 0.121, 0.2392, 0.35], ["F", "8f", 0.1284, 0.4873, 0.163], ["F", "8f", 0.171, 0.3863, 0.332]], "relaxed_in": "r²SCAN", "starting_structure": "a calculated one from the Materials Cloud three-dimensional crystals database, as copied in the data set Massive Atomic Diversity"}, "values": {"filled_shells": {"P 3p": {"electrons_per_atom": 1.0, "centre_eV": -4.64, "lower_mark_eV": -6.7, "upper_mark_eV": -1.3}, "O 2p": {"electrons_per_atom": 5.1, "centre_eV": -1.79, "lower_mark_eV": -4.9, "upper_mark_eV": -0.2}, "F 2p": {"electrons_per_atom": 5.5, "centre_eV": -4.4, "lower_mark_eV": -7.3, "upper_mark_eV": -2.4}}, "shares_within_0.3_eV_of_the_valence_band_top_percent": {"O 2p": 92, "F 2p": 5, "P 3p": 1, "the rest": 1}, "shares_within_0.3_eV_of_the_conduction_band_bottom_percent": {"F 2p": 3, "P 3p": 1, "O 2p": 1, "the rest": 94}, "shares_of_the_highest_filled_state_percent": {"O 2p": 93, "F 2p": 5, "P 3p": 1, "the rest": 1}, "shares_of_the_lowest_empty_state_percent": {"F 2p": 3, "P 3p": 1, "the rest": 95}}, "ground_state": {"method": "r²SCAN", "program": "our DFT code", "energy_above_hull_meV_per_atom": 0, "magnetic_order": "none"}, "notes_on_the_results": {"notes": ["The rest of the states lies in shells that aren't named, such as most elements' outer s, or in no orbital, as between the atoms. At the conduction-band bottom it is so large that the named shells are a poor description. Most metals' empty p shells aren't projected on, so their neighbours' counts and shares take in part of that weight."]}, "run_times": {"this_property": ["Our DFT code, r²SCAN single point with density of states (48 atoms, 36 k-points, 7×7×7 k-mesh for the density of states): 1.9 min on 16 vCPUs (AMD EPYC)."]}}